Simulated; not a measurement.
{"formula": "ScZrGa", "space_group": "I4mm", "property": "plasma frequency and Fermi velocity", "method": {"name": "r²SCAN", "program": "The DFT code and BoltzTraP2 26.3.1", "known_error": "In our tests on 28 metals, its plasma frequencies missed the measured ones by 13% in the median and were mostly too high, most of all in the magnets Fe and FeSn, at 1.7 and 2.6 times the measured."}, "notes": ["BoltzTraP2 interpolated the bands from 278 irreducible k-points. The sums over the Fermi surface are at 300 K, without spin–orbit coupling. The plasma frequency is Drude's, unscreened. All electrons are taken to have one mean free path λ, which isn't calculated. Correlations that make electrons heavier are left out."], "values": {"plasma_frequency_eV": 3.68, "rms_fermi_velocity_1e5_m_per_s": 4.13, "resistivity_times_mean_free_path_1e-16_ohm_m2": 15.8, "lowest_plasma_frequency_eV": 2.35, "highest_plasma_frequency_eV": 4.19, "resistivity_times_mean_free_path_along_best_axis_1e-16_ohm_m2": 12.7, "resistivity_times_mean_free_path_along_worst_axis_1e-16_ohm_m2": 31.8}, "structure": {"cell": {"a": 3.23, "c": 11.816}, "sites": [["Sc", "2a", 0, 0, 0], ["Zr", "2a", 0, 0, 0.3127], ["Ga", "2a", 0, 0, 0.6558]], "relaxed_in": "r²SCAN", "starting_structure": "a calculated one from the Alexandria database"}, "ground_state": {"method": "r²SCAN", "program": "dft", "energy_above_hull_meV_per_atom": 120, "magnetic_order": "none"}, "notes_on_the_results": {"notes": ["The plasma frequency is 4.19 eV in the ab plane and 2.35 along c, with a root mean square of 3.68. On their own k-mesh, these sums have 0.63 states per eV and atom at the Fermi level.", "The resistivity times λ is 12.7 × 10⁻¹⁶ Ω m² in the ab plane and 31.8 along c, with a harmonic mean of 15.8."]}, "run_times": {"this_property": ["r²SCAN single point with band energies, 3 runs (3 atoms, 800 k-points): from 12 s (bands at 108 k-points) to 19 s (bands at 320 k-points) on 4 vCPUs (Intel Xeon), summing to 44 s.", "BoltzTraP2, band interpolation and Boltzmann transport, 2 runs (3 atoms, 2 bands): 3 s (108 irreducible k-points) and 4 s (278 irreducible k-points) on 4 vCPUs (Intel Xeon).", "Together these used 3.4 vCPU-minutes."]}}